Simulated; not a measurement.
{"material": "amorphous SiO₂/largely crystalline HfO₂ with an oxide layer of 50% Ca and 50% Pb", "family": "dipole layers between amorphous silica and largely crystalline hafnia", "design": {"dopant": "Ca", "codopant": "Pb", "share": 50}, "added_cations_1e14_per_cm2": {"Ca": 3.63, "Pb": 3.63}, "method": "Learned potentials made this structure. NEP89 quenched the two films, and PET-MAD relaxed them, and then, with every mass set to 25 u, melted the middle of the stack at 5000 K, held it at 3200 K for 4.5 ps, cooled it to 1400 K in 9 ps and then to 100 K, and relaxed it. r²SCAN at 500 eV (PAW, Γ point, dipole correction) then relaxed it for up to 12 steps, towards 0.12 eV/Å. Atoms tagged 0 stayed where the potentials put them, and those tagged 2 moved as one body. The undoped stacks' and crystalline oxides' values were calculated beforehand in the DFT code, with the same PAW files. A threshold shift is the vacuum step of a blank, which is the same stack with a layer of HfO₂, less this stack's.", "check_against_measurements": "This method missed its check: for six elements, differences between mean shifts were 0.32 V off, where 0.25 was allowed and predicting no change gives 0.44. That supports a large change's direction, and not its size. The other quantities are unchecked. No measured shift was compared for Ca. No measured shift was compared for Pb.", "limits": "There is no silicon channel, gate metal or fixed charge, and the layer was put at the interface by hand. The potentials have no explicit long-range electrostatics. PET-MAD's energies favour large dipoles more than r²SCAN's do, so it probably exaggerates differences between layers. The slab's free faces can set its gap. The melt's height is fixed by an assumed volume for each oxide, which the added thickness mostly repeats.", "note": "This is one small glass. Its step scatters from glass to glass by 0.6 to 1.2 V, depending on the layer, so only the mean of many is a prediction. A state's shares are as the DFT code divides it among the atoms, and another division would give other shares.", "zero_of_the_shifts": "The blank only adds HfO₂ to HfO₂, which should shift nothing, yet its vacuum step lies 0.26 ± 0.05 V from that of the stack with no layer, for an unknown cause. So the zero of these shifts is unsure by about that much, and those from the blank were mostly more negative than the measured ones.", "threshold_shift_of_all_cells_V": {"mean": -0.841, "standard_error": 0.073, "cells": 128, "mean_from_the_stack_with_no_layer": -0.576}, "r2SCAN": {"vacuum_step_hafnia_less_silica_eV": -0.676, "slab_gap_eV": 3.63, "highest_filled_state_shares": {"Si": 0.04, "O": 0.74, "Hf": 0.0, "Ca": 0.0, "Pb": 0.22}, "lowest_empty_state_shares": {"Si": 0.0, "O": 0.46, "Hf": 0.46, "Ca": 0.01, "Pb": 0.07}, "threshold_shift_V": 0.279, "largest_force_left_eV_per_angstrom": 0.1, "dopants": {"Ca": {"effective_coordination_number": 5.21, "oxygen_bond_angstrom": 2.384, "share_of_its_oxygens_on_Si": 0.5, "share_of_its_oxygens_on_Hf": 0.75}, "Pb": {"effective_coordination_number": 3.23, "oxygen_bond_angstrom": 2.315, "share_of_its_oxygens_on_Si": 0.62, "share_of_its_oxygens_on_Hf": 0.38}}, "Si_O_Si_bridges": 41, "oxygens_on_one_Si": 14, "O_O_bonds": 0}, "structure_from_the_learned_potentials": {"cell_angstrom": [10.5, 10.5, 30.0], "elements": "Si O O Si Si Si Si O O Si Si O Si O O O O O O Si O O Si O O O O Si O Si O Si O O O O O O Si O O O Si O Si O Si Si O Si O Si Si O O Si O O O O O O O Si O Si O O O O O O O O O O Hf O O O O O O Hf Hf O Hf Hf Hf Hf O Hf O O Hf Hf Hf O O O O O O Hf Hf O O O O O O O Hf O O Hf O O O O O Hf O Hf O O O O O O O Hf O Hf O Hf Hf O O O Hf O Hf Hf Ca Ca Pb Pb Pb O Ca O O O O O O O Pb Ca", "tags": "1110011111001010100011011001101010001010101110000111001010011011011101011112112112111111121112112111212211211121221112212111221212211211211122111111111111111111", "positions_angstrom": [[2.497, 10.497, 12.619], [3.293, 5.351, 10.192], [4.909, 7.51, 11.256], [3.596, 3.694, 6.577], [5.059, 10.08, 8.397], [8.93, 7.766, 12.387], [7.413, 1.612, 15.42], [9.555, 0.878, 12.254], [7.339, 7.955, 11.998], [4.499, 1.946, 16.073], [6.963, 6.134, 8.164], [6.933, 4.547, 8.455], [10.338, 10.365, 11.211], [4.485, 0.013, 5.187], [7.629, 3.127, 12.779], [4.47, 0.942, 7.701], [2.725, 4.019, 13.17], [0.477, 1.61, 7.844], [4.698, 9.013, 7.249], [1.615, 8.083, 7.036], [9.661, 4.209, 17.649], [10.251, 5.982, 9.31], [4.222, 6.594, 6.53], [9.169, 8.026, 13.962], [8.8, 4.036, 10.239], [10.227, 4.294, 7.186], [6.672, 10.283, 8.564], [3.839, 8.689, 10.876], [5.064, 3.198, 12.601], [5.058, 1.201, 6.184], [2.436, 8.103, 10.486], [3.952, 9.093, 5.785], [9.951, 0.078, 9.668], [4.401, 7.62, 5.249], [2.312, 8.982, 5.827], [0.42, 6.954, 6.964], [7.411, 0.394, 14.319], [8.428, 6.353, 7.462], [3.025, 3.964, 9.481], [5.656, 6.439, 7.272], [1.41, 0.15, 11.425], [4.059, 3.789, 8.125], [3.512, 2.887, 12.265], [3.267, 2.823, 10.67], [7.574, 3.423, 9.372], [4.502, 2.638, 5.733], [7.608, 0.792, 7.665], [0.862, 3.185, 7.661], [8.03, 2.126, 8.536], [6.393, 6.917, 11.146], [7.925, 7.668, 16.962], [9.856, 5.205, 10.679], [9.959, 5.845, 7.702], [2.048, 3.235, 6.561], [9.861, 8.871, 11.627], [10.395, 0.1, 8.098], [6.893, 6.906, 9.597], [1.39, 3.783, 9.088], [3.802, 5.15, 5.929], [4.496, 9.724, 9.819], [6.453, 3.03, 10.481], [8.996, 0.065, 7.236], [3.406, 2.895, 15.393], [6.423, 3.791, 11.947], [0.916, 9.347, 7.837], [2.421, 4.029, 14.79], [6.424, 5.409, 11.796], [3.785, 9.614, 12.23], [6.688, 1.162, 6.348], [0.461, 4.508, 11.59], [2.917, 7.122, 7.445], [9.238, 6.309, 11.736], [5.969, 2.406, 15.502], [1.559, 3.402, 20.191], [9.185, 9.989, 19.869], [6.806, 0.193, 24.813], [8.455, 4.281, 19.277], [1.762, 9.83, 13.891], [8.736, 5.97, 23.173], [10.012, 5.295, 20.04], [4.024, 2.466, 20.403], [10.0, 3.929, 22.432], [9.914, 1.089, 17.864], [0.266, 9.798, 18.489], [3.766, 6.662, 16.714], [4.906, 8.189, 18.954], [2.514, 1.783, 19.076], [5.43, 6.43, 20.049], [0.147, 2.321, 21.366], [5.334, 5.77, 23.683], [9.191, 7.552, 21.036], [5.732, 2.316, 21.777], [5.198, 5.286, 17.855], [3.647, 9.361, 23.641], [5.751, 9.9, 20.148], [10.361, 5.868, 21.9], [7.673, 7.548, 22.467], [6.248, 1.364, 19.852], [2.806, 5.407, 15.544], [6.523, 3.887, 20.473], [6.718, 4.771, 24.657], [0.822, 3.81, 14.974], [0.438, 7.471, 22.937], [5.566, 9.812, 23.623], [2.923, 8.439, 19.553], [6.717, 8.27, 20.782], [7.48, 2.636, 22.724], [6.173, 6.121, 21.906], [3.632, 7.523, 21.218], [4.332, 2.131, 17.725], [2.058, 2.433, 22.558], [1.09, 8.745, 20.196], [2.81, 0.505, 22.386], [6.132, 7.84, 23.793], [7.452, 0.736, 16.781], [8.226, 8.016, 19.056], [4.054, 4.972, 20.062], [6.452, 0.225, 22.006], [4.692, 4.057, 22.66], [2.282, 10.32, 18.147], [3.58, 6.501, 24.185], [2.972, 4.036, 21.6], [0.931, 1.163, 15.534], [2.251, 10.119, 15.853], [8.615, 9.227, 23.084], [9.959, 0.761, 22.528], [2.975, 8.32, 16.131], [8.971, 2.357, 24.762], [7.359, 6.143, 19.238], [1.907, 5.596, 22.151], [4.527, 1.247, 23.21], [0.015, 2.622, 16.522], [9.058, 2.471, 20.067], [8.248, 0.886, 23.644], [10.058, 7.907, 18.367], [10.256, 9.271, 21.776], [8.373, 4.012, 23.858], [5.444, 7.182, 15.807], [1.284, 0.854, 20.422], [3.785, 10.228, 20.644], [2.53, 7.629, 22.941], [1.525, 9.56, 22.689], [8.019, 1.115, 18.694], [5.352, 3.505, 18.898], [9.872, 10.261, 14.436], [6.299, 9.241, 16.246], [7.194, 0.809, 12.122], [10.069, 7.228, 16.081], [6.954, 5.702, 16.258], [3.064, 1.485, 12.931], [1.169, 5.005, 18.591], [7.031, 9.699, 18.586], [1.68, 2.888, 17.694], [2.57, 6.837, 18.413], [4.203, 0.377, 15.816], [7.209, 3.073, 18.098], [8.806, 2.441, 15.269], [0.33, 9.326, 16.41], [2.184, 6.282, 11.809], [9.889, 3.16, 13.101]]}, "structure_after_r2SCAN": {"cell_angstrom": [10.5, 10.5, 30.0], "elements": "Si O O Si Si Si Si O O Si Si O Si O O O O O O Si O O Si O O O O Si O Si O Si O O O O O O Si O O O Si O Si O Si Si O Si O Si Si O O Si O O O O O O O Si O Si O O O O O O O O O O Hf O O O O O O Hf Hf O Hf Hf Hf Hf O Hf O O Hf Hf Hf O O O O O O Hf Hf O O O O O O O Hf O O Hf O O O O O Hf O Hf O O O O O O O Hf O Hf O Hf Hf O O O Hf O Hf Hf Ca Ca Pb Pb Pb O Ca O O O O O O O Pb Ca", "tags": "1110011111001010100011011001101010001010101110000111001010011011011101011112112112111111121112112111212211211121221112212111221212211211211122111111111111111111", "positions_angstrom": [[2.454, 10.309, 12.557], [3.339, 5.226, 10.273], [4.869, 7.4, 11.161], [3.596, 3.694, 6.577], [5.059, 10.08, 8.397], [8.854, 7.675, 12.375], [7.333, 1.33, 15.336], [9.539, 0.82, 12.223], [7.253, 7.845, 12.047], [4.425, 1.666, 15.974], [6.963, 6.134, 8.164], [6.933, 4.547, 8.455], [10.283, 10.286, 11.184], [4.485, 0.013, 5.187], [7.553, 3.017, 12.747], [4.47, 0.942, 7.701], [2.614, 3.797, 13.099], [0.477, 1.61, 7.844], [4.698, 9.013, 7.249], [1.615, 8.083, 7.036], [9.598, 3.914, 17.554], [10.236, 5.958, 9.311], [4.222, 6.594, 6.53], [9.144, 7.875, 13.944], [8.79, 3.983, 10.248], [10.227, 4.294, 7.186], [6.672, 10.283, 8.564], [3.797, 8.57, 10.79], [4.992, 3.086, 12.549], [5.058, 1.201, 6.184], [2.405, 7.952, 10.404], [3.952, 9.093, 5.785], [9.907, 0.053, 9.649], [4.401, 7.62, 5.249], [2.312, 8.982, 5.827], [0.42, 6.954, 6.964], [7.308, 0.153, 14.197], [8.428, 6.353, 7.462], [3.028, 3.893, 9.484], [5.656, 6.439, 7.272], [1.372, -0.036, 11.361], [4.059, 3.789, 8.125], [3.456, 2.714, 12.193], [3.23, 2.673, 10.594], [7.554, 3.412, 9.367], [4.502, 2.638, 5.733], [7.608, 0.792, 7.665], [0.862, 3.185, 7.661], [8.03, 2.126, 8.536], [6.354, 6.822, 11.134], [7.861, 7.353, 16.876], [9.845, 5.163, 10.666], [9.959, 5.845, 7.702], [2.048, 3.235, 6.561], [9.72, 8.822, 11.604], [10.395, 0.1, 8.098], [6.921, 6.873, 9.61], [1.39, 3.783, 9.088], [3.802, 5.15, 5.929], [4.453, 9.679, 9.794], [6.409, 2.981, 10.432], [8.996, 0.065, 7.236], [3.337, 2.626, 15.299], [6.352, 3.693, 11.916], [0.916, 9.347, 7.837], [2.337, 3.754, 14.718], [6.366, 5.314, 11.775], [3.739, 9.42, 12.189], [6.688, 1.162, 6.348], [0.453, 4.484, 11.58], [2.917, 7.122, 7.445], [9.179, 6.24, 11.711], [5.9, 2.143, 15.43], [1.489, 3.07, 20.104], [9.121, 9.651, 19.777], [6.738, -0.157, 24.716], [8.397, 3.962, 19.177], [1.705, 9.62, 13.806], [8.668, 5.62, 23.076], [9.947, 4.96, 19.952], [3.964, 2.135, 20.302], [9.932, 3.579, 22.335], [9.833, 0.771, 17.77], [0.2, 9.48, 18.404], [3.717, 6.361, 16.623], [4.836, 7.862, 18.851], [2.453, 1.468, 18.99], [5.359, 6.093, 19.962], [0.077, 1.975, 21.27], [5.266, 5.42, 23.586], [9.12, 7.202, 20.944], [5.66, 1.981, 21.684], [5.134, 4.967, 17.758], [3.579, 9.011, 23.544], [5.691, 9.562, 20.046], [10.294, 5.52, 21.814], [7.605, 7.198, 22.37], [6.188, 1.031, 19.766], [2.721, 5.121, 15.482], [6.453, 3.563, 20.372], [6.651, 4.421, 24.56], [0.742, 3.519, 14.906], [0.371, 7.12, 22.84], [5.498, 9.462, 23.526], [2.858, 8.124, 19.446], [6.632, 7.923, 20.69], [7.412, 2.286, 22.626], [6.107, 5.769, 21.81], [3.554, 7.189, 21.115], [4.256, 1.824, 17.624], [1.99, 2.083, 22.461], [1.03, 8.419, 20.094], [2.743, 0.154, 22.289], [6.064, 7.49, 23.696], [7.371, 0.424, 16.675], [8.16, 7.683, 18.959], [3.986, 4.632, 19.969], [6.384, -0.125, 21.909], [4.624, 3.706, 22.563], [2.23, 9.991, 18.063], [3.512, 6.151, 24.088], [2.902, 3.69, 21.508], [0.896, 0.877, 15.5], [2.203, 9.812, 15.778], [8.547, 8.877, 22.987], [9.891, 0.411, 22.431], [2.917, 8.012, 16.027], [8.903, 2.007, 24.666], [7.3, 5.81, 19.137], [1.839, 5.246, 22.054], [4.459, 0.897, 23.112], [-0.049, 2.321, 16.459], [8.995, 2.146, 19.969], [8.181, 0.535, 23.547], [9.992, 7.592, 18.274], [10.189, 8.919, 21.69], [8.305, 3.662, 23.761], [5.382, 6.872, 15.693], [1.22, 0.521, 20.318], [3.725, 9.9, 20.546], [2.462, 7.278, 22.844], [1.457, 9.21, 22.592], [7.943, 0.794, 18.598], [5.292, 3.184, 18.799], [9.815, 10.09, 14.394], [6.266, 8.924, 16.098], [7.157, 0.709, 12.035], [10.026, 6.939, 15.987], [6.898, 5.393, 16.161], [3.039, 1.294, 12.84], [1.109, 4.706, 18.504], [6.971, 9.372, 18.492], [1.614, 2.584, 17.62], [2.503, 6.53, 18.31], [4.137, 0.101, 15.7], [7.151, 2.749, 18.004], [8.752, 2.112, 15.186], [0.275, 9.035, 16.321], [2.225, 6.197, 11.847], [9.83, 3.051, 13.012]]}, "run_times": ["melt and quench of 2 cells with the learned potential PET-MAD, 64 runs (160 atoms): 2,418 to 5,605 s each on 4 vCPUs (AMD EPYC, Intel Xeon).", "r²SCAN relaxation, 128 runs (160 atoms): 101 to 1,026 s each on 16 vCPUs (AMD EPYC, Intel Xeon).", "HSE06 single point, 4 runs (160 atoms): 413 to 654 s each on 16 vCPUs (AMD EPYC)."]}